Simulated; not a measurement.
{"formula": "C", "crystal": "diamond", "space_group": "Fd-3m", "property": "how much a point defect lowers the lattice thermal conductivity", "of": {"defect": "Se on C's site", "site": "8a (0.125, 0.125, 0.125)", "charge": 2, "unpaired_electrons": 0, "guest's_distance_from_that_site_in_r²SCAN_Å": 0.0, "masses_amu": {"Se": 79.0, "C": 12.0}, "1e20_per_cm3_as_percent_of_the_atoms": 0.056}, "series": ["Defects on C's site in diamond, at a charge of +2, as scatterers of heat", "Se on C's site in diamond, at each charge, as a scatterer of heat", "Se on C's site in different crystals, at a charge of +2, as a scatterer of heat"], "method": {"programs": "VASP 6.6.1 for the forces, phono3py 4.13 for three-phonon scattering and the Boltzmann equation, FourPhonon 1.3 for four-phonon scattering, and our own scripts for the sum over the three lowest branches, isotope scattering (by Tamura's formula), relaxations, force constants and T-matrix", "steps": ["The defect's spin and starting structure were taken from a separate search of ours in VASP, among several structures. By that search's energies in r²SCAN, set against HSE06's band edges, this is its stable charge for Fermi levels from 0 to 2.85 eV above the valence-band top, in a gap of 5.3 eV.", "It was relaxed in r²SCAN in supercells of 64 and 216 sites, and from r²SCAN's structure in HSE06 and in PBEsol in 64, each at that method's own lattice constants, in a uniform background charge. Since one k-point can distort a defect in the small supercell, r²SCAN relaxed it there with 4 symmetric ones, and the force that one alone then leaves was taken out of the other two methods' relaxations. Its distances and stretching constants are given for the large supercell in r²SCAN, and for the small one in the other two.", "In each of those, force constants were calculated for the guest and its first neighbours, and for any far-moved or spin-bearing atoms and their neighbours, by moves of ±0.02 Å, with symmetry used for equivalent atoms. In r²SCAN's small supercell that was done for the nearest 17 atoms, out to about the second neighbours, and every method takes the outer ones' part from there. HSE06 and PBEsol take the change from the small supercell to the large one from r²SCAN. Further out, to about 7 Å, the change in the force constants comes from the defect's strain and the pure crystal's third-order constants.", "Each phonon's rate of scattering is the T-matrix's, which holds to all orders for one defect in an endless crystal (after Mingo and others, 2010). It's averaged over the defect's orientations, multiplied by the concentration, and added to the phonon's other rates. A rate that is given for a frequency is a weighted mean over the phonons within about 12% of it, each scaled to it as the fourth power (or within about 20% and as the square, for the pure crystal's). So near a sharp resonance it can be far from the rate at that very frequency. Mass and bonds interfere, so their separate parts don't add up to the whole. A resonance here is a frequency at which one scattering channel's phase shift rises through an odd multiple of π/2, where that channel scatters as strongly as it can. It may be sharp or very broad, and is counted only if the shift goes on by at least 0.1π before it falls back. The shifts are found with the crystal's spectrum smoothed over about 0.2% of its highest frequency, so a resonance that needs a sharper feature of that spectrum, such as a flat band's edge, isn't counted. In 200 tests on coarser grids of frequencies and wavevectors, 96% gave the same result within 3%. In the others the lowest resonance moved by up to 60%, or was found on only one grid.", "The pure crystal was relaxed in each method, at 0 K and with no thermal expansion. HSE06's was relaxed in r²SCAN with the hybrid's change in the forces and stress added, as found in a supercell of 64 atoms.", "Its harmonic force constants come from moving each atom by ±0.02 Å, in r²SCAN in a supercell of 216 atoms. HSE06's and PBEsol's are those, plus the method's own difference from r²SCAN in 64 atoms. Each supercell has one k-point, away from Γ, and a cutoff of 420 eV.", "Its third- and fourth-order constants were fitted to the forces in small, randomly shaken supercells, in r²SCAN and in PBEsol. HSE06 has no fit of its own. It takes r²SCAN's, with the third order multiplied by 1.06, the ratio of the two methods' cubic forces in one shaken supercell.", "The conductivity is the lattice's alone, with three-phonon, four-phonon and natural isotope scattering, and is a mean over directions unless one is named. Relaxation times were summed over a mesh of 29,791 wavevectors, except in the three lowest branches, which our own script summed over 6,000 distinct ones that crowd towards Γ. There the three- and four-phonon rates are interpolated, with the three-phonon ones near Γ calculated on meshes two and four times as fine. For longer waves than were calculated, both are taken to fall as the square of the frequency. What the full solution of the Boltzmann equation adds to the relaxation times' result was taken from a mesh of 9,261 wavevectors, and the tunnelling between branches was added."], "known_error": "This method missed our pass mark against measurements at 300 K. For 11 impurities that give few free carriers, r²SCAN's added thermal resistivity is typically off by a factor of 1.6, either way, where the mark was 1.5. The worst three are off by 2.5 to 3, and the conductivity itself typically by 22%. Of 21 pairs of their samples that differ clearly, 15 are in the right order. A twelfth impurity gave no result. It's much worse for dopants that give free carriers. For five in Si, 3C-SiC and GaN, the measured added resistivity is typically four times r²SCAN's, and can be far more, probably because the carriers' own scattering is left out. So these values aren't those of a crystal with that many free carriers. The change in the force constants is cut off beyond the nearest atoms, in every method alike. Against r²SCAN's own forces for a frozen sound wave, on ten dopants, that put the bonds' part of the scattering off by about 10% in the middle of the acoustic band, and by a typical factor of 1.5 (2.7 at worst) at the lowest frequencies tested, either way. Against published calculations of 12 defects, r²SCAN's added resistivity is within 40% for nine. For three shallow dopants it's about two to four times smaller than theirs, which we haven't explained."}, "results": {"r²SCAN": {"mean_conductivity_at_300_K_without_free_carriers_W_per_m_K": {"pure": 2250, "1e17 per cm³": 2230, "1e18 per cm³": 2070, "1e19 per cm³": 1440, "1e20 per cm³": 545, "1e21 per cm³": 155}, "defects_per_cm3_that_lower_it_by": {"a tenth": 1.3e+18, "half": 2.1e+19}, "with_1e20_defects_per_cm3": {"fall_at_300_K_percent": 76, "added_thermal_resistivity_at_300_K_m_K_per_kW": 1.4, "conductivity_at_300_K_with_part_of_the_scattering_W_per_m_K": {"the change of mass alone": 557, "the change of the bonds alone": 1210}, "other_conductivities_W_per_m_K": {"at 200 K": {"pure": 4770, "with_defects": 819}, "at 400 K": {"pure": 1540, "with_defects": 493}, "at 600 K": {"pure": 964, "with_defects": 434}, "with boundaries that limit free paths to 20 nm, at 300 K": {"pure": 77.9, "with_defects": 63.6}, "with boundaries that limit free paths to 100 nm, at 300 K": {"pure": 314, "with_defects": 172}, "with boundaries that limit free paths to 1000 nm, at 300 K": {"pure": 1220, "with_defects": 324}}, "below_which_half_of_the_heat_is_carried_by_relaxation_times_at_300_K": {"frequency_THz": {"pure": 14}, "free_path_nm": {"pure": 500}}, "mean_scattering_rates_of_phonons_at_300_K_per_ns": {"4 THz": {"by_the_defects": 2.0, "by_their_mass_alone": 1.9, "by_their_bonds_alone": 0.055, "in_the_pure_crystal": 4.3}, "6 THz": {"by_the_defects": 20, "by_their_mass_alone": 18, "by_their_bonds_alone": 0.3, "in_the_pure_crystal": 8.7}, "8 THz": {"by_the_defects": 290, "by_their_mass_alone": 200, "by_their_bonds_alone": 1.1, "in_the_pure_crystal": 13}, "12 THz": {"by_the_defects": 140, "by_their_mass_alone": 200, "by_their_bonds_alone": 7.2, "in_the_pure_crystal": 19}, "16 THz": {"by_the_defects": 85, "by_their_mass_alone": 71, "by_their_bonds_alone": 48, "in_the_pure_crystal": 21}, "24 THz": {"by_the_defects": 89, "by_their_mass_alone": 75, "by_their_bonds_alone": 60, "in_the_pure_crystal": 40}}}, "lowest_resonance": {"frequency_THz": 9.1}, "the_guest's_neighbours": [{"to": "4 C", "distance_Å": 1.78, "stretching_constant_eV_per_Å2": 23.5}], "C's_neighbours_in_the_pure_crystal": [{"to": "4 C", "distance_Å": 1.54, "stretching_constant_eV_per_Å2": 13.8}], "principal_stiffnesses_against_moving_that_atom_alone_eV_per_Å2": {"Se": [53.0, 53.0, 53.0], "C in the pure crystal": [46.2, 46.2, 46.2]}}, "HSE06": {"mean_conductivity_at_300_K_without_free_carriers_W_per_m_K": {"pure": 2510, "1e17 per cm³": 2480, "1e18 per cm³": 2290, "1e19 per cm³": 1580, "1e20 per cm³": 595, "1e21 per cm³": 169}, "defects_per_cm3_that_lower_it_by": {"a tenth": 1.2e+18, "half": 2e+19}, "with_1e20_defects_per_cm3": {"fall_at_300_K_percent": 76, "added_thermal_resistivity_at_300_K_m_K_per_kW": 1.3, "conductivity_at_300_K_with_part_of_the_scattering_W_per_m_K": {"the change of mass alone": 605, "the change of the bonds alone": 1360}, "other_conductivities_W_per_m_K": {"at 200 K": {"pure": 5440, "with_defects": 897}, "at 400 K": {"pure": 1700, "with_defects": 536}, "at 600 K": {"pure": 1060, "with_defects": 474}, "with boundaries that limit free paths to 20 nm, at 300 K": {"pure": 79.3, "with_defects": 65.0}, "with boundaries that limit free paths to 100 nm, at 300 K": {"pure": 323, "with_defects": 178}, "with boundaries that limit free paths to 1000 nm, at 300 K": {"pure": 1300, "with_defects": 339}}, "below_which_half_of_the_heat_is_carried_by_relaxation_times_at_300_K": {"frequency_THz": {"pure": 14}, "free_path_nm": {"pure": 580}}, "mean_scattering_rates_of_phonons_at_300_K_per_ns": {"4 THz": {"by_the_defects": 1.9, "by_their_mass_alone": 1.8, "by_their_bonds_alone": 0.057, "in_the_pure_crystal": 3.3}, "6 THz": {"by_the_defects": 19, "by_their_mass_alone": 16, "by_their_bonds_alone": 0.31, "in_the_pure_crystal": 6.9}, "8 THz": {"by_the_defects": 280, "by_their_mass_alone": 170, "by_their_bonds_alone": 1.1, "in_the_pure_crystal": 11}, "12 THz": {"by_the_defects": 150, "by_their_mass_alone": 210, "by_their_bonds_alone": 7.2, "in_the_pure_crystal": 17}, "16 THz": {"by_the_defects": 84, "by_their_mass_alone": 74, "by_their_bonds_alone": 49, "in_the_pure_crystal": 19}, "24 THz": {"by_the_defects": 90, "by_their_mass_alone": 75, "by_their_bonds_alone": 62, "in_the_pure_crystal": 38}}}, "lowest_resonance": {"frequency_THz": 9.2}, "the_guest's_neighbours": [{"to": "4 C", "distance_Å": 1.76, "stretching_constant_eV_per_Å2": 26.4}], "C's_neighbours_in_the_pure_crystal": [{"to": "4 C", "distance_Å": 1.53, "stretching_constant_eV_per_Å2": 15.6}], "principal_stiffnesses_against_moving_that_atom_alone_eV_per_Å2": {"Se": [55.0, 55.0, 55.0], "C in the pure crystal": [48.9, 48.9, 48.9]}}, "PBEsol": {"mean_conductivity_at_300_K_without_free_carriers_W_per_m_K": {"pure": 2220, "1e17 per cm³": 2200, "1e18 per cm³": 2040, "1e19 per cm³": 1440, "1e20 per cm³": 548, "1e21 per cm³": 154}, "defects_per_cm3_that_lower_it_by": {"a tenth": 1.3e+18, "half": 2.2e+19}, "with_1e20_defects_per_cm3": {"fall_at_300_K_percent": 75, "added_thermal_resistivity_at_300_K_m_K_per_kW": 1.4, "conductivity_at_300_K_with_part_of_the_scattering_W_per_m_K": {"the change of mass alone": 559, "the change of the bonds alone": 1180}, "other_conductivities_W_per_m_K": {"at 200 K": {"pure": 4770, "with_defects": 820}, "at 400 K": {"pure": 1510, "with_defects": 495}, "at 600 K": {"pure": 934, "with_defects": 431}, "with boundaries that limit free paths to 20 nm, at 300 K": {"pure": 79.5, "with_defects": 65.1}, "with boundaries that limit free paths to 100 nm, at 300 K": {"pure": 319, "with_defects": 176}, "with boundaries that limit free paths to 1000 nm, at 300 K": {"pure": 1210, "with_defects": 330}}, "below_which_half_of_the_heat_is_carried_by_relaxation_times_at_300_K": {"frequency_THz": {"pure": 14}, "free_path_nm": {"pure": 490}}, "mean_scattering_rates_of_phonons_at_300_K_per_ns": {"4 THz": {"by_the_defects": 2.2, "by_their_mass_alone": 2.0, "by_their_bonds_alone": 0.069, "in_the_pure_crystal": 4.1}, "6 THz": {"by_the_defects": 24, "by_their_mass_alone": 20, "by_their_bonds_alone": 0.38, "in_the_pure_crystal": 8.2}, "8 THz": {"by_the_defects": 420, "by_their_mass_alone": 240, "by_their_bonds_alone": 1.3, "in_the_pure_crystal": 13}, "12 THz": {"by_the_defects": 120, "by_their_mass_alone": 170, "by_their_bonds_alone": 9.4, "in_the_pure_crystal": 19}, "16 THz": {"by_the_defects": 88, "by_their_mass_alone": 68, "by_their_bonds_alone": 67, "in_the_pure_crystal": 22}, "24 THz": {"by_the_defects": 86, "by_their_mass_alone": 79, "by_their_bonds_alone": 54, "in_the_pure_crystal": 42}}}, "lowest_resonance": {"frequency_THz": 8.7}, "the_guest's_neighbours": [{"to": "4 C", "distance_Å": 1.78, "stretching_constant_eV_per_Å2": 24.4}], "C's_neighbours_in_the_pure_crystal": [{"to": "4 C", "distance_Å": 1.54, "stretching_constant_eV_per_Å2": 14.2}], "principal_stiffnesses_against_moving_that_atom_alone_eV_per_Å2": {"Se": [50.7, 50.7, 50.7], "C in the pure crystal": [45.1, 45.1, 45.1]}}}, "agreement": "At 300 K, 1e20 of these defects per cm³ lower the mean conductivity by 76% in r²SCAN, 76% in HSE06 and 75% in PBEsol. So the methods agree closely on the added resistivity, whose largest value is 1.09 times the smallest. Beside that of the C that it replaces, the guest's mean stiffness is 15% higher in r²SCAN, 12% higher in HSE06 and 12% higher in PBEsol. In every method the change of mass alone scatters more than that of the bonds. The lowest resonance is at 9.1 THz in r²SCAN, 9.2 THz in HSE06 and 8.7 THz in PBEsol.", "structure": {"host": {"cell_in_Å": {"r²SCAN": {"a": 3.561}, "HSE06": {"a": 3.543}, "PBEsol": {"a": 3.555}}, "sites_in_r²SCAN": [["C", "8a", 0.125, 0.125, 0.125]], "origin_choice": 2, "starting_structure": "a measured one from the Crystallography Open Database"}, "the_guest's_place_in_r²SCAN_as_fractions_of_the_cell": [0.125, 0.125, 0.125], "nearby_atoms_in_r²SCAN_in_Å_from_the_guest_with_x_along_a_and_y_in_the_plane_of_a_and_b": [["Se", 0.0, 0.0, 0.0], ["C", 1.03, -1.03, 1.03], ["C", 1.03, 1.03, -1.03], ["C", -1.03, 1.03, 1.03], ["C", -1.03, -1.03, -1.03], ["C", 0.0, 1.83, 1.83], ["C", 0.0, -1.83, -1.83], ["C", -1.82, -1.83, 0.0], ["C", -1.83, 0.0, 1.83], ["C", 1.83, 1.82, 0.0], ["C", 1.83, 0.0, -1.83], ["C", 0.0, 1.82, -1.83], ["C", -1.82, 0.0, -1.83], ["C", -1.83, 1.83, 0.0], ["C", 0.0, -1.83, 1.82], ["C", 1.83, -1.83, 0.0], ["C", 1.83, 0.0, 1.82]]}, "notes": {"on all the methods": ["These values are for this defect alone, spread at random, with no clusters or precipitates. The higher concentrations may be far more than the crystal can dissolve.", "A charged defect comes with free carriers or with other defects that balance its charge, and their own scattering is left out, as is any heat that carriers conduct. For a shallow dopant, the free carriers can scatter more than the dopant does.", "Spin–orbit coupling is left out.", "In r²SCAN, the added resistivity at 1e20 per cm³ changes by 1% without the finest mesh of wavevectors, by relaxation times, and by 0.32% if the second neighbours' own force constants come from the strain alone.", "In the small supercell, one k-point leaves a force of up to 0.18 eV/Å in r²SCAN on the structure that was relaxed with several. So the defect feels its periodic images strongly there, and the other methods' differences from r²SCAN are less sure.", "The pure crystal's own force constants and scattering rates were calculated once beforehand, in 65 core-hours, which the runs below leave out.", "VASP prints its BRMIX warning once in a charged cell's first, rough run, since that starts from neutral atoms' density. That one is harmless."]}, "run_times": ["r²SCAN relaxation in VASP (64 atoms): 137 s on 32 vCPUs (AMD EPYC).", "r²SCAN relaxation in VASP, 2 runs (64 to 216 atoms): 40 to 563 s each on 16 vCPUs (AMD EPYC).", "r²SCAN force constants in VASP, 2 runs (64 to 216 atoms): 313 to 1,239 s each on 16 vCPUs (AMD EPYC, Intel Xeon).", "the change in the force constants, and the supercell's stability, 4 runs: 1 to 2 s each on 4 vCPUs (AMD EPYC).", "the T-matrix, and the Boltzmann equation in phono3py, 3 runs: 419 to 424 s each on 16 vCPUs (AMD EPYC, Intel Xeon).", "the scattering's phase shifts, for any resonances, 3 runs: 87 to 93 s each on 16 vCPUs (AMD EPYC).", "HSE06 relaxation in VASP (64 atoms): 126 s on 16 vCPUs (AMD EPYC).", "HSE06 force constants in VASP (64 atoms): 413 s on 16 vCPUs (AMD EPYC).", "PBEsol relaxation in VASP (64 atoms): 30 s on 16 vCPUs (AMD EPYC).", "PBEsol force constants in VASP (64 atoms): 76 s on 16 vCPUs (AMD EPYC)."]}